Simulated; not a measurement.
{"formula": "IrPt3Sn4", "space_group": "P2/m", "property": "relaxed structure and formation energy", "method": {"name": "r²SCAN", "program": "our DFT code", "known_error": "On alloys and other crystals with few anions or none in our tests, it missed measured formation enthalpies by 0.05 eV per atom and volumes by 1.5% on average. Its competing phases and elements may have used any of our builds. Put on one zero, their energies agreed within 0.13 meV per atom in nine of ten, but about one magnetic run in fifty ended in another state."}, "notes": ["A learned potential took the relaxation's first steps, and DFT finished it. No distortion of lower symmetry was looked for, except any that an order of spins or orbitals brings, so the crystal may be unstable against one.", "The values with spin–orbit coupling rest on a further run, with no atom moved. All the others leave it out. In our tests on six compounds, our DFT code and VASP differed by 0.01 eV per atom on average in the coupling's effect on the formation energy.", "The hull is built from a list of measured and predicted phases of these elements, in the same method. Most of those were relaxed by a learned potential and then loosely by DFT, which in a few left the potential's cell as it was.", "In our tests the cohesive energies of 22 transition metals missed by 0.4 eV per atom on average, and a compound carries its elements' errors in proportion.", "The states at the Fermi level are averaged over about 0.1 eV.", "A label such as Pt1 counts that element's sites, in the structure's order.", "The formation energy is relative to fcc Ir, fcc Pt and grey Sn.", "Our list of phases has no other structure of this formula, so none was compared.", "r²SCAN puts grey tin, the reference for Sn, about 0.1 eV per atom too far below white tin, the metal (against the real difference in Mehl et al., arXiv:2010.07168). So a metal's formation energy can be about 0.1 eV too high for each Sn atom, as our fit to measured intermetallics also finds, with a wide scatter. That changes its energy above the hull only where elemental Sn is a competing phase."], "values": {"formation_energy_eV_per_atom": -0.529, "energy_above_hull_meV_per_atom": 0, "cohesive_energy_eV_per_atom": 5.18, "band_gap_eV": 0.0, "states_at_fermi_level_per_eV_per_atom": 0.39, "unenhanced_sommerfeld_coefficient_mJ_per_K2_per_mol_of_atoms": 0.92, "density_g_per_cm3": 12.95, "volume_Å3_per_atom": 20.07, "magnetic_order": "none", "formation_energy_with_spin_orbit_eV_per_atom": -0.496, "band_gap_with_spin_orbit_eV": 0.0, "states_at_fermi_level_with_spin_orbit_per_eV_per_atom": 0.41, "dimensions_of_bonding": 3, "is_polar": false, "nearest_neighbours_Å": {"Ir–Sn": 2.71, "Pt–Sn": 2.72}, "neighbours": {"Ir": "6 Sn at 2.71 Å and 2 Pt at 2.76 Å", "Pt1": "6 Sn (2 at 2.72 and 4 at 2.75 Å) and 2 Ir at 2.76 Å", "Pt2": "6 Sn (2 at 2.74 and 4 at 2.75 Å) and 2 Pt at 2.76 Å", "Pt3": "6 Sn (4 at 2.76 and 2 at 2.79 Å) and 2 Pt at 2.76 Å", "Sn1": "1 Ir at 2.71 Å and 5 Pt (1 at 2.72, 2 at 2.75 and 2 at 2.76 Å)", "Sn2": "2 Ir at 2.71 Å and 4 Pt (1 at 2.74, 2 at 2.75 and 1 at 2.79 Å)"}, "shortest_distances_of_other_pairs_Å": {"Sn–Sn": 3.55}, "lowest_mixture_of_other_formulas": [{"formula": "PtSn", "space_group": "P6_3/mmc", "share_of_atoms": 0.5, "formation_energy_eV_per_atom": -0.607, "structure_is_from": "the Materials Project"}, {"formula": "IrPtSn2", "space_group": "P-3m1", "share_of_atoms": 0.5, "formation_energy_eV_per_atom": -0.447, "structure_is_from": "OQMD"}], "energy_above_that_mixture_meV_per_atom": -2}, "structure": {"cell": {"a": 5.518, "b": 4.09, "c": 7.115, "beta": 90.07}, "sites": [["Ir", "1a", 0, 0, 0], ["Pt", "1d", 0.5, 0, 0], ["Pt", "1f", 0, 0.5, 0.5], ["Pt", "1h", 0.5, 0.5, 0.5], ["Sn", "2m", 0.2475, 0, 0.3287], ["Sn", "2n", 0.2428, 0.5, 0.8369]], "relaxed_in": "r²SCAN", "before_relaxation": {"source": "a guess, made by putting other elements into another crystal's structure, and relaxing or resizing it with learned potentials", "space_group": "P2/m", "cell": {"a": 5.51, "b": 4.101, "c": 7.112, "beta": 90.04}, "sites": [["Ir", "1a", 0, 0, 0], ["Pt", "1d", 0.5, 0, 0], ["Pt", "1f", 0, 0.5, 0.5], ["Pt", "1h", 0.5, 0.5, 0.5], ["Sn", "2m", 0.2482, 0, 0.3303], ["Sn", "2n", 0.2433, 0.5, 0.8358]]}}, "notes_on_the_results": {"notes": ["The relaxed crystal is itself among the listed phases, one built by analogy with a form of IrPt₃Ge₄.", "No lower state came from starting with parallel or opposed spins."]}, "run_times": {"relaxation_and_ground_state": ["The learned potential PET-MAD, first guess at the structure, which DFT may not use (8 atoms): 10 s on 4 vCPUs (Intel Xeon).", "Our DFT code, r²SCAN single point, 8 runs (8 atoms): from 10 s (200 k-points, light settings) to 20 s (200 k-points, spin-polarised, light settings) on 4 vCPUs (AMD EPYC), summing to 1.9 min.", "Our DFT code, r²SCAN single point, 6 runs: from 11 s (8 atoms, 540 k-points) to 16 s (16 atoms, 100 k-points, spin-polarised, light settings) on 16 vCPUs (AMD EPYC), summing to 83 s.", "Our DFT code, r²SCAN relaxation, 2 runs (8 atoms): 11 s (240 k-points, 6 steps) and 21 s (540 k-points, 5 steps) on 16 vCPUs (AMD EPYC).", "Our DFT code, r²SCAN single point with band energies (8 atoms, 280 k-points, bands at 388 k-points): 12 s on 16 vCPUs (AMD EPYC).", "Our DFT code, r²SCAN single point with density of states (8 atoms, 120 k-points, 960-point k-mesh for the density of states): 13 s on 16 vCPUs (AMD EPYC).", "Our DFT code, r²SCAN+SOC single point with density of states (8 atoms, 120 k-points, 960-point k-mesh for the density of states): 34 s on 16 vCPUs (AMD EPYC).", "Together these used 55 vCPU-minutes."]}}